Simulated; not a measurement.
{"formula": "Mg2Zn2Sn", "space_group": "Cmmm", "property": "electric field gradients and quadrupole couplings", "method": {"name": "r²SCAN", "program": "dft", "known_error": "In our tests on 74 crystals, 83 quadrupole couplings of various elements lay typically 10% from the measured ones, and within 25% four times in five, though small ones can be far off."}, "notes": ["The gradients are for atoms at rest. Vzz is the tensor's principal value of largest size. A coupling is the size of eQVzz/h, for the isotope's tabulated quadrupole moment Q (Stone, IAEA, INDC(NDS)-0833, 2021).", "Spin–orbit coupling is left out, which can move the gradients at and beside Sn. In our tests it moved some heavy elements' by next to nothing, and Bi's in Bi₂Se₃ by over half.", "The remaining notes are on the crystal's structure and ground state.", "r²SCAN puts grey tin, the reference for Sn, about 0.1 eV per atom too far below white tin, the metal (against the real difference in Mehl et al., arXiv:2010.07168). So a metal's formation energy can be about 0.1 eV too high for each Sn atom, as our fit to measured intermetallics also finds, with a wide scatter. That changes its energy above the hull only where elemental Sn is a competing phase."], "caution": "Some of these results are doubtful; see the notes after them.", "values": {"sites": {"Mg": {"Vzz_1e21_V_per_m2": 0.03}, "Zn": {"Vzz_1e21_V_per_m2": 5.22, "asymmetry": 0.66, "Vzz_axis": "along c", "isotope": "67Zn", "quadrupole_coupling_size_MHz": 15.4, "highest_NQR_line_MHz": 4.31}, "Sn": {"Vzz_1e21_V_per_m2": 10.4, "asymmetry": 0.15}}}, "structure": {"cell": {"a": 4.318, "b": 13.642, "c": 3.284}, "sites": [["Mg", "4i", 0, 0.1232, 0], ["Zn", "4j", 0, 0.2951, 0.5], ["Sn", "2c", 0.5, 0, 0.5]], "relaxed_in": "r²SCAN", "starting_structure": "a calculated one from the Alexandria database"}, "ground_state": {"method": "r²SCAN", "program": "dft", "energy_above_hull_meV_per_atom": 104, "magnetic_order": "none"}, "notes_on_the_results": {"notes": ["At Mg and Sn, a coarser mesh of k-points may change the gradient by up to a quarter, or by 0.04 × 10²¹ V/m² where it is small.", "At Mg the asymmetry comes out as 0.16, and 25Mg's coupling and highest NQR line as 0.166 and 0.049 MHz. Only Vzz is given as a value, and it shows only that the gradient is near zero, since in a metal so small a one may be mostly the k-mesh's noise.", "The remaining notes are on the crystal's structure and ground state.", "The crystal's relaxation began in space group P2/m with 5 atoms in the primitive cell, and ended within 0.03 Å of the higher symmetry of space group Cmmm."]}, "run_times": {"this_property": ["r²SCAN single point with electric field gradients (5 atoms, 4,116 k-points): 11 s on 16 vCPUs (AMD EPYC).", "r²SCAN single point with electric field gradients (5 atoms, 1,950 k-points): 19 s on 4 vCPUs (AMD EPYC).", "Together these used 4.2 vCPU-minutes."]}}